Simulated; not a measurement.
{"formula": "Al8SbAs7", "space_group": "F-43m", "property": "a dopant's or impurity's charge states, levels and formation energy", "of": {"defect": "La on Al's site", "site": ["Al", "16e", 0.6246, 0.6246, 0.6246]}, "series": ["Guests on Al's site in Al8SbAs7 (F-43m)", "La on Al's site in different crystals"], "results": {"r²SCAN": {"method": {"name": "r²SCAN supercell at one k-point, searched from several starting structures in PBEsol, corrected for its size, and set against HSE06's band edges, with the energies of the states that are stable or nearly so from a larger supercell of 128 atoms at four k-points", "program": "VASP 6.6.1 for the supercells and the alignment of the band edges, and our DFT code for the host's permittivities, gap in HSE06 and competing phases, with our own scripts for the search, the relaxations and the size correction", "known_error": "As it's run here, against 16 measured levels of s and p elements on a site (12 in Si or Ge), this method was 0.09 eV off on average, or 7% of the gap (34% at worst), where guessing mid-gap is 31% off. That passed our mark. It gave no value for 2 more. The tests of the method as it's run here weren't blind: the calculation, and our rules for which values count, were refined after results on those cases had been seen, though nothing was fitted to them. Formation energies were checked only for 8 interstitial 3d metals in Si, and were 0.43 eV (16%) from measured ones on average, and mostly too low.", "formation_energies": "They are VASP's, all raised by 0.03 eV, which is our DFT code's difference from it on single points at a charge of 0, each with its own elements. That is because VASP's PAW files here are lighter."}, "values": {"host_band_gap_in_HSE06_eV": 1.65, "stable_charges": [0], "transition_levels": [], "formation_energy_with_fermi_level_at_valence_band_top_eV": {"+1": 2.44, "0": 2.31}, "formation_energy_with_fermi_level_in_mid_gap_eV": 2.31, "growth_for_these_energies": {"favours_the_defect": "most", "chemical_potentials_from_elements_at_0_K_eV": {"La": -2.5, "Al": 0.0}, "in_equilibrium_with": ["the phases into which the crystal would decompose, in its place", "solid AlSb from the Materials Project", "solid LaSb from the Materials Project"]}}, "bader_charges": {"method": "Bader's partition of r²SCAN's density in our DFT code, on VASP's structures and spins, in units of e. They are usually much smaller than formal charges.", "by_the_cell's_charge": {"0": {"guest": 1.64, "atom_that_it_replaces": 2.09, "nearest_neighbours": [{"element": "As", "count": 4, "mean_charge": -1.99, "in_the_perfect_crystal": -2.09}]}}}, "second_code": {"method": "Our DFT code repeated the stable states in r²SCAN as single points on VASP's structures and spins, with its own PAW files and its own energies of the elements. It then searched each for a lower electronic state, with the spin free and the atoms held. The structures, the band edges, any change in a larger supercell and any hydrogen-like estimate are taken from the first calculation, so those aren't checked.", "formation_energy_from_the_elements_in_mid_gap": {"VASP_eV": -0.21, "dft_eV": -0.18, "difference_as_percent": 12.7}, "search_by_charge": {"0": "It found no state more than 0.05 eV lower."}}}, "HSE06": {"method": {"name": "HSE06 supercell at one k-point, with the atoms relaxed from where r²SCAN left them after a search in PBEsol, and corrected for its size, with r²SCAN's changes of energy in a larger supercell of 128 atoms at four k-points", "program": "Our DFT code, after the semilocal runs in VASP 6.6.1, with our own scripts for the search, the relaxations and the size correction", "known_error": "As it's run here, against 18 measured levels of s and p elements on a site (13 in Si or Ge), this method was 0.08 eV off on average, or 9% of the gap (36% at worst), and mostly too high, where guessing mid-gap is 32% off. That passed our mark. The tests of the method as it's run here weren't blind: the calculation, and our rules for which values count, were refined after results on those cases had been seen, though nothing was fitted to them."}, "values": {"host_band_gap_eV": 1.66, "stable_charges": [0], "transition_levels": []}}, "DD-RSH-CAM": {"method": {"name": "DD-RSH-CAM supercell at one k-point, with the atoms relaxed from where r²SCAN left them after a search in PBEsol, and corrected for its size, with r²SCAN's changes of energy in a larger supercell of 128 atoms at four k-points", "program": "Our DFT code, after the semilocal runs in VASP 6.6.1, with our own scripts for the search, the relaxations and the size correction", "known_error": "As it's run here, against 16 measured levels of s and p elements on a site (13 in Si or Ge), this method was 0.10 eV off on average, or 10% of the gap (42% at worst), and mostly too high, where guessing mid-gap is 31% off. That passed our mark. It gave no value for 2 more. The tests of the method as it's run here weren't blind: the calculation, and our rules for which values count, were refined after results on those cases had been seen, though nothing was fitted to them."}, "values": {"host_band_gap_eV": 1.78, "stable_charges": [0], "further_charges_may_be_stable": true, "transition_levels": []}}}, "agreement": "The functionals r²SCAN, HSE06 and DD-RSH-CAM agree that this defect stays neutral, with no donor or acceptor level. Further charges may be stable in DD-RSH-CAM. These results aren't independent: the hybrids start from r²SCAN's structures and spins, or from each other's, and try no other charge, and r²SCAN takes HSE06's band edges.", "formation_energy_from_the_elements_in_mid_gap": {"about": "The guest comes from its element at 0 K, and any atom that it replaces returns to its own, so no compound limits their chemical potentials. The Fermi level is in the middle of HSE06's gap, and each method has its own lowest charge there. The elements have r²SCAN's structures and magnetic orders in each method, but for weak moments and moves worth under 0.05 eV, and any change that r²SCAN found in a larger supercell is added in each. Unless it's noted otherwise, the r²SCAN and rev-vdW-DF2 values are VASP's, shifted by our DFT code's difference from it on single points in r²SCAN. The HSE06 value comes from the same code and supercells as its levels, with no dispersion forces. The rev-vdW-DF2 value comes from single points in VASP on r²SCAN's structures and spins, at each charge within 0.5 eV of the lowest in r²SCAN. HSE06's and rev-vdW-DF2's formation energies haven't been checked against measurements. HSE06's value rests on elemental La, and a hybrid is poorly suited to a metal with partly filled d bands.", "r²SCAN": {"program": "VASP, shifted towards our DFT code", "charge": 0, "energy_eV": -0.18}, "HSE06": {"program": "our DFT code", "charge": 0, "energy_eV": -0.13, "by_charge_with_fermi_level_at_valence_band_top_eV": {"0": -0.13}}, "rev-vdW-DF2": {"program": "VASP, shifted towards our DFT code", "charge": 0, "energy_eV": 0.15}, "agreement": {"on_the_sign": "they disagree", "spread_eV": 0.33, "spread_as_percent_of_the_mean_size": 215}}, "explaining_quantities": {"about": "These are for the first supercell, and the charges that came out stable, except those whose energy is only an estimate. Each functional relaxes from the last one's structure, and stops once it's predicted to gain under 8 meV more (16 in r²SCAN, after its first step), so distances may be a few hundredths of an Å off its own minimum, or still the last one's. One k-point can split bonds that should be equal, by as much as 6% for a soft centre in a narrow gap, and so a splitting of that size doesn't show a real distortion. A guest's move off its site may be false too. Orbitals are Kohn–Sham ones at the supercell's one k-point, which misses the band edges, and count from that functional's own valence-band top with no correction for the cell's charge, so they aren't transition levels. The nearest atoms needn't all be bonded.", "host_band_edges_on_r²SCAN's_structure_with_the_mean_potentials_aligned": {"r²SCAN": {"valence_band_top_eV": 0.0, "conduction_band_bottom_eV": 1.37}, "HSE06": {"valence_band_top_eV": -0.25, "conduction_band_bottom_eV": 1.4}}, "host_static_permittivity_in_r²SCAN_principal_values": [10.5, 10.5, 10.5], "r²SCAN": {"moments_and_shares": "within VASP's atomic spheres", "nearest_atoms_of_the_replaced_atom_Å": {"As": [2.48, 2.48, 2.48, 2.49]}, "by_charge": {"0": {"nearest_atoms_Å": {"As": [2.81, 2.81, 2.82, 3.12]}, "guest_off_its_site_Å": 0.84, "largest_move_of_a_host_atom_Å": 0.49, "the_cell's_moment_μB": 0, "highest_filled_orbital": {"eV": -0.12, "percent_on_the_guest": 8}, "lowest_empty_orbital": {"eV": 1.79, "percent_on_the_guest": 5}}}}, "HSE06": {"moments_and_shares": "Hirshfeld's and Voronoi's, in our DFT code", "nearest_atoms_of_the_replaced_atom_Å": {"As": [2.48, 2.49, 2.49, 2.49]}, "by_charge": {"0": {"nearest_atoms_Å": {"As": [2.82, 2.82, 2.82, 3.08]}, "guest_off_its_site_Å": 0.78, "largest_move_of_a_host_atom_Å": 0.49, "the_cell's_moment_μB": 0, "highest_filled_orbital": {"eV": -0.15, "percent_on_the_guest": 4}, "lowest_empty_orbital": {"eV": 2.09, "percent_on_the_guest": 2}}}}, "DD-RSH-CAM": {"moments_and_shares": "Hirshfeld's and Voronoi's, in our DFT code", "nearest_atoms_of_the_replaced_atom_Å": {"As": [2.48, 2.49, 2.49, 2.49]}, "by_charge": {"+1": {"is_settled": false, "nearest_atoms_Å": {"As": [2.85, 2.85, 2.87, 3.07], "Al": [3.56, 3.56]}, "guest_off_its_site_Å": 0.83, "largest_move_of_a_host_atom_Å": 0.65, "the_cell's_moment_μB": 1, "moment_on_the_guest_μB": 0.11, "highest_filled_orbital": {"eV": -0.18, "percent_on_the_guest": 3}, "lowest_empty_orbital": {"eV": 0.47, "percent_on_the_guest": 10}}, "0": {"nearest_atoms_Å": {"As": [2.82, 2.82, 2.82, 3.08]}, "guest_off_its_site_Å": 0.81, "largest_move_of_a_host_atom_Å": 0.49, "the_cell's_moment_μB": 0, "highest_filled_orbital": {"eV": -0.14, "percent_on_the_guest": 4}, "lowest_empty_orbital": {"eV": 2.19, "percent_on_the_guest": 2}}}}}, "structure": {"host": {"relaxed_in": "r²SCAN", "relaxed_by": "our DFT code", "cell": {"a": 11.485}, "sites": [["Al", "16e", 0.13, 0.13, 0.13], ["Al", "16e", 0.6246, 0.6246, 0.6246], ["Sb", "4a", 0, 0, 0], ["As", "4b", 0.5, 0.5, 0.5], ["As", "24g", 0.5005, 0.25, 0.25]], "starting_structure": "an ordered model of a disordered alloy, made by putting other elements into a structure from the Materials Project or the Crystallography Open Database and relaxing it with the learned potential PET-OMat"}, "defect_in_r²SCAN": {"supercell_vectors_Å": [[0.0, 11.485, 0.0], [-11.485, 0.0, 0.0], [0.0, 0.0, 11.485]], "the_16_nearest_atoms_from_the_guest_by_charge_Å": {"0": [["As", -1.21, 2.26, 1.16], ["As", 2.26, -1.2, 1.16], ["As", -1.19, -1.19, -2.26], ["As", 1.79, 1.79, -1.81], ["Al", 0.64, -2.55, 2.4], ["Al", -2.55, 0.65, 2.39], ["Al", -2.49, -2.48, -0.62], ["Sb", -0.92, -0.92, 3.72], ["As", -0.93, -3.78, 0.9], ["As", -3.78, -0.93, 0.9], ["Al", 0.47, 3.45, 2.44], ["Al", 3.45, 0.47, 2.44], ["Al", 3.4, -2.54, -0.47], ["Al", -2.54, 3.4, -0.47], ["Al", 0.47, -2.46, -3.47], ["Al", -2.46, 0.47, -3.47]]}}}, "notes": {"on all the methods": ["Charges from +2 to −2 were calculated, in a supercell of 64 atoms whose images lie 11.5 Å apart. There, at one mean-value k-point, away from Γ, VASP relaxed 60 defect structures with PBEsol, and then, with r²SCAN, the best at each charge that the defect held. A relaxation stops, often at its first step in the second functional, once it is predicted to gain under 4 meV more in the first or 8 meV in the second (16 after its first step), and that gain is counted. One that runs out of steps may have up to 50 meV left. The size correction (after Kumagai and Oba) uses a static permittivity of 10.5. Of the structures in PBEsol, 24 began from random distortions on the reported site, at charges of +1 and 0, and two of these came to no usable end. Where PBEsol left other forms near the best there, the lowest few were relaxed in r²SCAN too. That stage found no clearly lower state that is counted. Each of two sites of Al had its own search through the charges. The numbers here are for the site Al2, on which the defect costs least in r²SCAN, to within 0.1 eV, in mid-gap.", "The levels on the other site are only for information, and are from r²SCAN's energies in the first supercell, counted from HSE06's valence-band top. On Al1 it costs 0.45 eV more in mid-gap, and has (+2/0) at 0.19 eV, though that isn't settled. On Al1 the levels aren't settled, since the search for a trapped hole found, as its lowest, one that is spread over many atoms, whose depth this method can't give. So a lower state on another site may have been missed.", "An electron that might trap itself beside it wasn't sought.", "Only the nearest neighbours are listed, so longer bonds may be left out.", "An element's sites are numbered in the order in which the structure lists them.", "Every value leaves out spin–orbit coupling, which in r²SCAN narrows the host's gap by 0.13 eV (9%).", "The host was relaxed with its symmetry kept. On a coarser k-mesh that both codes took, VASP's gap with the supercell's PAW files differs from our DFT code's in HSE06 by +0.020 eV (+1.2%), and in DD-RSH-CAM by +0.085 eV (+4.8%). The conduction-band bottom is set by our DFT code's gap, so depths below it from VASP's cells would change by as much against VASP's own.", "DD-RSH-CAM's share of exact exchange comes from the electronic permittivity in r²SCAN, and wasn't made self-consistent. Fitted to the screening in the random-phase approximation on r²SCAN's bands, its inverse range is 1.18 Å⁻¹.", "The search can still miss a lower structure. In 91 settled defects of a random sample, twelve further random starting structures at each charge that they held lowered the least energy at some Fermi level by over 0.1 eV in 11, in r²SCAN's first supercell. The median of those falls was 0.4 eV (17% of the gap), and the largest 1.9 eV. Counting unstable charges too, 27 of 424 states fell by over 0.1 eV. This record's values include no such further random structures.", "To scale any error here, 0.1 eV is 6% of this crystal's gap in HSE06. The tests and other runs of ours that the methods' notes cite mostly used earlier builds of the programs."], "on r²SCAN": ["Aligned by the mean electrostatic potential, HSE06's valence-band top lies 0.25 eV below r²SCAN's, and its conduction-band bottom 0.03 eV above r²SCAN's, whose gap is 1.37 eV with the supercell's settings. Unless it is said below, a deep level stays put while those edges move, so its depth changes by that edge's shift.", "With r²SCAN, VASP also relaxed the states that are stable or nearly so in a larger supercell, of 128 atoms whose images lie 16.2 Å apart, and corrected them likewise. That changed their energies by −0.04 eV at +1 and 0.00 eV at 0. In that cell they and the perfect crystal were last relaxed with four k-points in place of one, which by itself changed their energies by up to 0.03 eV, except that a state with a trapped or a widely spread carrier kept one, and takes that change from a state without it. The results include those changes, while the structures are the first cell's. Any other charge takes the change of the nearest one that was repeated. Counting from the valence-band top, the first cell alone gave no level in the gap.", "The defect is neutral at every Fermi level, with no level in the gap. No positive state was found to be stable in the gap (though the crossing (+1/0) lies only 0.13 eV inside the valence band).", "At a charge of 0, it has 4 As at 2.81 to 3.12 Å, where Al had 4 As at 2.48 Å, and lies 0.8 Å off the site.", "These energies put the crystal 20 meV per atom above its competing phases of other formulas, which is within the functional's error, so it is taken as level with them, which narrows the chemical potentials' range or fixes them.", "Where La has a partly filled d or f shell, its levels are less sure, since r²SCAN misplaces such a shell.", "The supercell's shape and volume were held, and the strain around this La reaches its images, so the formation energies may be too high or too low.", "At a charge of +1, where it isn't stable, the last carriers may be the band's own, which only so small a cell holds near the defect.", "The chemical potentials rest on energies at 0 K in r²SCAN, by our DFT code, of the elements, the host and any competing phases, each relaxed within its symmetry and searched for lower magnetic states in small cells. Those phases were picked from lists of known and predicted crystals by earlier calculations and learned potentials' estimates, so one may have been missed. Unmeasured cells that seem to be only the host with a little of the guest weren't counted.", "The formation energy depends only on the difference between the two chemical potentials, and other pairs may give the same."], "on HSE06": ["Our DFT code then relaxed the perfect cell and two of the defect's structures in HSE06, on the same lattice. The perfect cell's atoms moved by up to 0.01 Å, which gained 0.00 eV, and the defect's structures were given the same moves beforehand. The valence-band top and the gap of 1.66 eV are HSE06's by our DFT code for the crystal's own cell, whose atoms were relaxed likewise, but on a k-mesh and with its symmetry kept. That widened the gap by 0.01 eV.", "At each structure's end our DFT code searched for a lower electronic state, with the net spin free. The atoms were held in that search, so it can miss a state that is lower only once they have moved. For the states that count it found none more than 0.03 eV lower.", "With r²SCAN, VASP also relaxed the states that are stable or nearly so in a larger supercell, of 128 atoms whose images lie 16.2 Å apart, and corrected them likewise. That changed their energies by −0.04 eV at +1 and 0.00 eV at 0. In that cell they and the perfect crystal were last relaxed with four k-points in place of one, which by itself changed their energies by up to 0.03 eV, except that a state with a trapped or a widely spread carrier kept one, and takes that change from a state without it. HSE06 wasn't run in that cell, and its energies at those charges are given the same changes. Any other charge takes the change of the nearest one that was repeated.", "The defect is neutral at every Fermi level, with no level found in the gap. No positive state was found to be stable in the gap (though the crossing (+1/0) lies only 0.04 eV inside the valence band). No negative state was found to be stable in the gap.", "Counting from the valence-band top, the study from r²SCAN's energies, in HSE06's gap of 1.65 eV on r²SCAN's structure, has no level in the gap.", "At a charge of 0, it has 4 As at 2.82 to 3.08 Å, where Al had 4 As at 2.49 Å, and lies 0.8 Å off the site.", "The defect's own relaxation in HSE06 gained 0.04 eV at +1 and 0.02 eV at 0.", "Where La has a partly filled d or f shell, its levels are less sure, since its starting structures and spins come from semilocal functionals, and a hybrid too can misplace such a shell."], "on DD-RSH-CAM": ["Our DFT code then relaxed the perfect cell and two of the defect's structures in DD-RSH-CAM, on the same lattice. The perfect cell's atoms moved by up to 0.01 Å, which gained 0.00 eV, and the defect's structures were given the same moves beforehand. The valence-band top and the gap of 1.78 eV are DD-RSH-CAM's by our DFT code for the crystal's own cell, whose atoms were relaxed likewise, but on a k-mesh and with its symmetry kept. That hardly changed the gap. DD-RSH-CAM's share of exact exchange falls from 100% at short range to 12% at long range, which is the inverse of the crystal's electronic permittivity, and is half way between at 0.4 Å.", "A carrier is widely spread in the hybrid. In so small a cell such a hole's exchange with itself and the size correction tend to make its level too deep, and it may really be shallow. The levels beside a charge of +1 aren't settled.", "A charge of +1 isn't counted, since its last carriers are probably the band's own, which only so small a cell holds near the defect.", "At each structure's end our DFT code searched for a lower electronic state, with the net spin free. The atoms were held in that search, so it can miss a state that is lower only once they have moved. For the states that count it found none more than 0.03 eV lower.", "With r²SCAN, VASP also relaxed the states that are stable or nearly so in a larger supercell, of 128 atoms whose images lie 16.2 Å apart, and corrected them likewise. That changed their energies by −0.04 eV at +1 and 0.00 eV at 0. In that cell they and the perfect crystal were last relaxed with four k-points in place of one, which by itself changed their energies by up to 0.03 eV, except that a state with a trapped or a widely spread carrier kept one, and takes that change from a state without it. DD-RSH-CAM wasn't run in that cell, and its energies at those charges are given the same changes. Any other charge takes the change of the nearest one that was repeated.", "As the Fermi level rises through the gap, the defect's charge seems to go from +1 to 0. (+1/0) isn't settled, and came out 0.05 eV above the valence-band top and 1.73 eV below the conduction-band bottom. No negative state was found to be stable in the gap.", "Counting from the valence-band top, the study from r²SCAN's energies, in HSE06's gap of 1.7 eV, has no level in the gap.", "At a charge of 0, it has 4 As at 2.82 to 3.08 Å, where Al had 4 As at 2.48 Å, and lies 0.8 Å off the site. At a charge of +1, with one unpaired electron and 48% of the atoms' spin on two As and one La, it has 4 As at 2.85 to 3.07 Å, where Al had 4 As at 2.48 Å, and lies 0.8 Å off the site.", "The defect's own relaxation in DD-RSH-CAM gained 0.03 eV at +1 and 0.01 eV at 0. At a charge of +1 a carrier has a wide orbital, which in so small a cell gains up to 0.19 eV too much by exchange with itself, so it may be bound that much less.", "Where La has a partly filled d or f shell, its levels are less sure, since its starting structures and spins come from semilocal functionals, and a hybrid too can misplace such a shell."]}, "run_times": ["HSE06 single point, with a search for lower states, in our DFT code (64 atoms): 121 s on 8 vCPUs (AMD EPYC).", "HSE06 relaxation, with a search for lower states, in our DFT code, 3 runs (64 atoms): 130 to 516 s each on 8 vCPUs (AMD EPYC, Intel Xeon).", "HSE06 band edges of the host in our DFT code (16 atoms): 17 s on 16 vCPUs (AMD EPYC).", "HSE06 relaxation of the host's own cell in our DFT code (16 atoms): 30 s on 8 vCPUs (AMD EPYC).", "HSE06 band edges of the host in our DFT code (16 atoms): 30 s on 8 vCPUs (AMD EPYC).", "DD-RSH-CAM single point, with a search for lower states, in our DFT code (64 atoms): 166 s on 8 vCPUs (AMD EPYC).", "DD-RSH-CAM relaxation, with a search for lower states, in our DFT code, 3 runs (64 atoms): 114 to 709 s each on 8 vCPUs (AMD EPYC, Intel Xeon).", "DD-RSH-CAM band edges of the host in our DFT code (16 atoms): 21 s on 16 vCPUs (AMD EPYC).", "DD-RSH-CAM relaxation of the host's own cell in our DFT code (16 atoms): 45 s on 8 vCPUs (AMD EPYC).", "HSE06 single point of a reference in our DFT code, 2 runs (1 to 4 atoms): 11 to 62 s each on 8 vCPUs (AMD EPYC).", "r²SCAN single point, with a search for lower states, in our DFT code, 2 runs (64 atoms): 60 to 97 s each on 8 vCPUs (Intel Xeon).", "r²SCAN single point of a reference in our DFT code, 2 runs (1 to 4 atoms): 2 to 6 s each on 8 vCPUs (AMD EPYC)."]}